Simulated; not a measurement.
{"formula": "PrBO3", "space_group": "Pnma", "property": "relaxed structure and formation energy", "method": {"name": "r²SCAN", "program": "our DFT code", "known_error": "On compounds of trivalent lanthanides with 4f in the core in our tests, it missed measured volumes by 1.5% and five formation enthalpies by 0.1 eV per atom on average. Its competing phases and elements may have used one too. Put on one zero, their energies agreed within 0.13 meV per atom in nine of ten, but about one magnetic run in fifty ended in another state."}, "notes": ["A learned potential took the relaxation's first steps, and DFT finished it. No distortion of lower symmetry was looked for, except any that an order of spins or orbitals brings, so the crystal may be unstable against one.", "The hull is built from a list of measured and predicted phases of these elements, in the same method. Most of those were relaxed by a learned potential and then loosely by DFT, which in a few left the potential's cell as it was.", "A label such as O1 counts that element's sites, in the structure's order.", "The formation energy is relative to double hcp Pr, α-rhombohedral B and O₂ molecules.", "Pr is calculated as trivalent, with its 4f electrons held in the core, so their moment and levels are left out. Its PAW file is pslibrary's, regenerated with an added f projector that was set by agreement with VASP.", "Holding 4f in the core leaves false steps in formation energy from one lanthanide to the next. In our tests against measurement, and relative to La₂O₃, the sesquioxides in plain r²SCAN are bound too weakly by 0.4 eV for each Pr, 0.25 for Nd and 0.1 for Sm, and too strongly by up to 0.1 for Tb to Er and 0.2 for Tm. Gd's and Lu's, with 4f in the valence, are 0.15 and 0.2 too weak on that scale. The steps are smaller in alloys. The energy above the hull mostly cancels these steps. A frozen 4f shell overstates the lanthanides' contraction. In our r²SCAN tests against measured cells, insulators' volumes were typically 2% too large with Pr or Nd and 1 to 2% too small with Dy to Tm, against 0.5% too large with Y, La or Lu. Pr's filled 4f level can really lie above the anions' bands, and narrow the gap greatly. Pr₂O₃'s measured optical gap is 3.9 eV (quoted by Boust et al., arXiv:2110.00400), while in our test HSE06 gave 5.3 with Pr's 4f shell frozen.", "The gap in r²SCAN is usually too narrow, unless a real 4f level lies inside it."], "values": {"formation_energy_eV_per_atom": -3.277, "energy_above_hull_meV_per_atom": 0, "band_gap_eV": 5.2, "gap_is_direct": true, "least_direct_gap_eV": 5.2, "density_g_per_cm3": 5.51, "volume_Å3_per_atom": 12.03, "magnetic_order_without_4f_moments": "none", "dimensions_of_bonding": 3, "is_polar": false, "nearest_neighbours_Å": {"B–O": 1.37, "Pr–O": 2.43}, "neighbours": {"Pr": "9 O at 2.43 to 2.70 Å", "B": "3 O at 1.37 Å", "O1": "1 B at 1.37 Å and 3 Pr (1 at 2.43 and 2 at 2.70 Å)", "O2": "1 B at 1.37 Å and 3 Pr (1 at 2.46, 1 at 2.57 and 1 at 2.60 Å)"}, "shortest_distances_of_other_pairs_Å": {"Pr–B": 2.98, "Pr–Pr": 3.97}, "lowest_mixture_of_other_formulas": [{"formula": "Pr2B4O9", "space_group": "P-1", "share_of_atoms": 0.75, "formation_energy_eV_per_atom": -3.062, "structure_is_by_analogy": true}, {"formula": "Pr2O3", "space_group": "Ia-3", "share_of_atoms": 0.25, "formation_energy_eV_per_atom": -3.548, "structure_is_from": "the Materials Project"}], "energy_above_that_mixture_meV_per_atom": -93}, "structure": {"cell": {"a": 5.799, "b": 5.074, "c": 8.178}, "sites": [["Pr", "4c", 0.2428, 0.25, 0.0846], ["B", "4c", 0.0837, 0.25, 0.7384], ["O", "4c", 0.0992, 0.25, 0.5717], ["O", "8d", 0.0878, 0.0167, 0.8234]], "relaxed_in": "r²SCAN", "before_relaxation": {"source": "a calculated one from the Materials Project", "space_group": "Pnma", "cell": {"a": 5.775, "b": 5.074, "c": 8.167}, "sites": [["Pr", "4c", 0.2425, 0.25, 0.0848], ["B", "4c", 0.0846, 0.25, 0.7384], ["O", "4c", 0.0998, 0.25, 0.5713], ["O", "8d", 0.0889, 0.0165, 0.8237]]}}, "notes_on_the_results": {"notes": ["Through its 9 O, Pr shares edges with 6 Pr and 3 B, and corners with 6 Pr and 3 B. Through its 3 O, B shares edges with 3 Pr, and corners with 3 Pr.", "Only estimates put some other structures of this formula higher, so one may still be lower. They rest on stored DFT results in VASP's r²SCAN, shifted by a fit to the scale of our DFT code's r²SCAN. Only the shift depends on structures that a learned potential relaxed. The nearest are in space groups P-1 and C2/c, and are estimated to lie about 10 and 20 meV per atom higher.", "The relaxed crystal is itself among the listed phases, one from the Materials Project, and the Materials Project or the COD lists a sample in its space group.", "No moments survive from a start with parallel spins.", "The band gap is direct, at a point near k = (0.31, 0, 0). Here k is in the reciprocal axes of the conventional cell."]}, "run_times": {"relaxation_and_ground_state": ["The learned potential PET-OMat, first guess at the structure, which DFT may not use (20 atoms): 7 s on 4 vCPUs (AMD EPYC).", "Our DFT code, r²SCAN single point, 2 runs (20 atoms): 14 s (36 k-points, spin-polarised) and 17 s (180 k-points) on 4 vCPUs (AMD EPYC).", "Our DFT code, r²SCAN relaxation (20 atoms, 36 k-points, 7 steps): 15 s on 4 vCPUs (AMD EPYC).", "Our DFT code, r²SCAN single point with band energies (20 atoms, 36 k-points, bands at 70 k-points): 7 s on 16 vCPUs (AMD EPYC).", "Our DFT code, r²SCAN single point with band energies, 2 runs (20 atoms, 36 k-points): 10 s (bands at 17 k-points) and 11 s (bands at 6 k-points) on 4 vCPUs (AMD EPYC).", "Together these used 6.8 vCPU-minutes."]}}